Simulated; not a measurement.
{"material": "amorphous Hf₅₂Si₂₅Zr₂₃ oxide", "family": "amorphous high-κ oxides", "design": {"base": "Hf", "second": "Si", "second_percent": 25, "third": "Zr", "third_percent": 23, "fourth": null, "fourth_percent": 0, "nitrogen": 0}, "nominal_atomic_percent": {"Hf": 17.33, "O": 66.67, "Si": 8.33, "Zr": 7.67}, "method": "One cell of this glass, which learned potentials quenched from the melt and DFT then relaxed. One cell's values scatter about the glass's. Springs kept the hot anions from pairing. So fast a quench leaves more disorder than a real glass has, and the composition may really crystallise or unmix. VASP then calculated the cells in r²SCAN+rVV10 at one k-point, without spin. A cell counts as relaxed if no force is over 0.15 eV/Å. A learned potential proposes how the ions follow a strain or a field, and directions in which it slides are pinned. That can leave one cell's modulus a fifth too high. The moduli are Voigt's averages, an upper bound. Neighbours are counted within 1.32 times the cation's usual distance to its three nearest anions, and their means are over the cations. The mean bond length averages each kind of bond's median. The formation energy is from the elements' crystals and molecules, whose runs had their own cutoff and k-meshes, with no correction. The electrons' responses are plain r²SCAN's. The spectrum is of independent electrons on a finer mesh, with the empty bands raised by HSE06's shift. Tauc's line is fitted where α is 30,000 to 200,000 per cm, and no gap is given where it ends well below the cells' lowest transitions. The index is at 633 nm, from ε∞ in a finite field, with that spectrum's dispersion.", "check_against_measurements": {"summary": "Against measurements on dense films and bulk glasses of oxides and oxynitrides, this method's mean error, and its root-mean-square error in a change, were: density 1% low and 5% (45 cases); Young's modulus 18% low and 21% (29 cases); index 1% high and 3% (34 cases); dielectric constant κ 3% low and 37% (76 cases); Tauc gap 13% low and 23% (31 cases, and 1 with no value). Over amorphous materials of all sorts, they were 1% high and 2% for 50 bond lengths, and 1% high and 13% for 53 coordination numbers. No formation energy or thermal conductivity was compared.", "properties": {"density": {"bar": "met", "least_change_taken_as_resolved": "12%"}, "Young's modulus": {"bar": "missed, with an error in a change of 21% (23% among films), against a bar of 11% and 64% for predicting no change", "least_change_taken_as_resolved": "26%"}, "refractive index": {"bar": "missed, with an error in a change of 4.1% among films, against a bar of 3.5% and 19% for predicting no change", "least_change_taken_as_resolved": "7%"}, "dielectric constant κ": {"bar": "missed, with an error in a change of 37% (45% among films), against a bar of 15% and 90% for predicting no change", "least_change_taken_as_resolved": "57%"}, "Tauc gap": {"bar": "missed, with an error in a change of 23%, against a bar of 9% and 39% for predicting no change", "least_change_taken_as_resolved": "26%"}, "mean bond length": {"bar": "missed, with an error in a change of 2.7% among films, against a bar of 2% and 22% for predicting no change", "least_change_taken_as_resolved": "4%"}, "mean coordination number": {"bar": "missed, with an error in a change of 13% (15% among films), against a bar of 10% and 69% for predicting no change", "least_change_taken_as_resolved": "17%"}}}, "atoms_in_the_cell": {"Hf": 18, "O": 68, "Si": 8, "Zr": 8}, "density_g_per_cm3": 7.183, "youngs_modulus_gpa": 132.195, "mean_coordination": 6.147, "mean_bond_length_angstrom": 2.041, "formation_energy_ev_per_atom": -3.518, "bulk_modulus_gpa": 114.801, "shear_modulus_gpa": 50.53, "failures": [], "structure_from_the_learned_potential": {"cubic_cell_side_angstrom": 10.705, "positions_angstrom": {"Hf": [[10.062, 3.194, 6.165], [7.171, 3.509, 8.475], [4.35, 2.294, 6.642], [7.171, 0.404, 6.197], [10.274, 4.967, 8.966], [3.724, 9.794, 7.8], [2.326, 6.574, 2.421], [6.233, 6.552, 2.934], [2.647, 3.515, 3.548], [1.273, 0.135, 5.786], [6.001, 0.972, 2.951], [2.454, 5.144, 6.313], [1.943, 4.116, 0.473], [7.098, 3.449, 4.848], [6.471, 6.163, 10.408], [10.347, 2.359, 3.017], [7.767, 3.418, 0.978], [9.629, 8.806, 7.53]], "O": [[6.206, 8.227, 4.182], [2.758, 8.145, 8.956], [2.601, 0.005, 9.37], [10.553, 10.178, 0.858], [0.717, 3.327, 4.529], [0.813, 5.499, 1.427], [2.786, 3.327, 7.576], [4.206, 6.744, 5.56], [8.945, 2.566, 4.53], [6.899, 2.771, 2.769], [2.55, 1.228, 4.533], [0.466, 9.231, 4.801], [4.535, 6.545, 10.23], [4.29, 7.153, 2.736], [5.243, 2.378, 8.557], [5.317, 8.394, 7.845], [9.796, 7.471, 5.566], [4.456, 10.335, 3.495], [5.998, 3.918, 6.672], [3.672, 3.705, 5.299], [0.666, 9.674, 7.428], [2.251, 5.417, 4.135], [1.495, 6.936, 6.125], [5.818, 1.874, 5.012], [9.393, 1.846, 1.115], [0.295, 7.049, 3.397], [0.398, 1.636, 6.881], [9.196, 9.032, 2.598], [0.116, 0.574, 3.687], [3.23, 2.787, 10.221], [5.936, 10.204, 9.657], [7.7, 9.749, 7.824], [5.837, 3.941, 10.418], [0.571, 4.637, 7.086], [3.033, 9.415, 5.978], [6.957, 10.699, 1.45], [1.363, 2.829, 1.996], [8.399, 10.573, 10.28], [6.948, 5.244, 1.525], [6.632, 5.513, 8.446], [9.481, 6.589, 7.824], [3.772, 5.864, 7.795], [4.059, 2.004, 2.729], [10.096, 8.682, 9.489], [8.715, 4.853, 5.716], [6.747, 7.725, 1.248], [2.238, 10.658, 2.153], [9.265, 4.055, 2.24], [1.991, 5.73, 9.741], [9.183, 3.669, 8.015], [3.272, 4.706, 1.904], [7.197, 10.614, 4.198], [7.445, 7.132, 6.282], [8.442, 4.615, 10.12], [1.584, 8.241, 1.093], [5.292, 0.234, 6.939], [9.301, 6.931, 0.565], [2.847, 0.904, 7.115], [7.817, 2.17, 6.782], [6.188, 5.203, 4.485], [0.118, 0.86, 9.57], [8.234, 6.761, 3.5], [5.366, 1.471, 0.402], [7.489, 2.032, 10.022], [7.328, 7.906, 9.554], [0.648, 3.444, 9.728], [8.889, 9.912, 5.863], [2.243, 8.163, 3.788]], "Si": [[4.838, 2.66, 10.128], [3.276, 6.581, 9.194], [6.542, 9.025, 8.693], [8.856, 6.333, 6.316], [6.764, 0.583, 10.609], [3.224, 0.665, 3.164], [9.769, 0.677, 0.05], [0.797, 7.627, 4.885]], "Zr": [[1.734, 1.863, 8.647], [8.42, 8.703, 0.661], [5.714, 5.999, 6.592], [0.659, 9.488, 2.661], [4.153, 8.418, 4.483], [9.642, 6.004, 2.229], [1.221, 9.295, 10.041], [8.206, 8.722, 4.322]]}}, "structure_relaxed_by_dft": {"cubic_cell_side_angstrom": 10.671, "positions_angstrom": {"Hf": [[10.023, 3.193, 6.172], [7.138, 3.486, 8.434], [4.336, 2.276, 6.602], [7.159, 0.408, 6.159], [10.227, 4.97, 8.971], [3.7, 9.764, 7.769], [2.316, 6.561, 2.401], [6.207, 6.535, 2.913], [2.649, 3.515, 3.543], [1.261, 0.14, 5.754], [5.985, 0.957, 2.923], [2.446, 5.135, 6.293], [1.939, 4.09, 0.482], [7.066, 3.445, 4.832], [6.51, 6.127, 10.366], [10.306, 2.371, 3.027], [7.722, 3.392, 0.983], [9.599, 8.786, 7.507]], "O": [[6.181, 8.202, 4.183], [2.76, 8.121, 8.931], [2.608, 0.02, 9.349], [10.508, 10.149, 0.853], [0.717, 3.326, 4.532], [0.801, 5.47, 1.425], [2.784, 3.323, 7.54], [4.16, 6.716, 5.538], [8.911, 2.556, 4.532], [6.878, 2.76, 2.771], [2.558, 1.245, 4.516], [0.456, 9.194, 4.793], [4.569, 6.539, 10.192], [4.272, 7.146, 2.726], [5.219, 2.335, 8.528], [5.293, 8.35, 7.781], [9.765, 7.44, 5.559], [4.438, 10.303, 3.459], [5.956, 3.893, 6.65], [3.679, 3.705, 5.272], [0.677, 9.646, 7.421], [2.231, 5.409, 4.126], [1.491, 6.926, 6.141], [5.803, 1.851, 4.986], [9.353, 1.838, 1.124], [0.296, 7.001, 3.403], [0.392, 1.635, 6.861], [9.184, 8.946, 2.573], [0.131, 0.581, 3.703], [3.215, 2.759, 10.192], [5.892, 10.167, 9.606], [7.665, 9.731, 7.781], [5.812, 3.926, 10.368], [0.561, 4.639, 7.092], [3.009, 9.4, 5.939], [6.956, 10.632, 1.437], [1.357, 2.818, 2.006], [8.375, 10.536, 10.219], [6.889, 5.2, 1.536], [6.63, 5.498, 8.394], [9.44, 6.577, 7.823], [3.77, 5.84, 7.776], [4.055, 2.015, 2.701], [10.058, 8.66, 9.473], [8.655, 4.834, 5.726], [6.761, 7.688, 1.239], [2.218, 10.637, 2.125], [9.22, 4.047, 2.249], [2.01, 5.715, 9.74], [9.155, 3.658, 8.016], [3.273, 4.705, 1.893], [7.189, 10.567, 4.165], [7.422, 7.147, 6.261], [8.369, 4.601, 10.094], [1.562, 8.2, 1.092], [5.272, 0.222, 6.9], [9.254, 6.844, 0.496], [2.83, 0.899, 7.087], [7.787, 2.176, 6.76], [6.165, 5.206, 4.482], [0.115, 0.87, 9.531], [8.204, 6.717, 3.505], [5.364, 1.462, 0.426], [7.464, 2.015, 9.98], [7.307, 7.887, 9.504], [0.635, 3.442, 9.713], [8.888, 9.896, 5.839], [2.227, 8.146, 3.769]], "Si": [[4.822, 2.638, 10.094], [3.294, 6.561, 9.178], [6.508, 8.991, 8.64], [8.815, 6.317, 6.315], [6.744, 0.563, 10.564], [3.212, 0.68, 3.131], [9.731, 0.684, 0.043], [0.801, 7.592, 4.881]], "Zr": [[1.73, 1.868, 8.618], [8.44, 8.661, 0.617], [5.689, 5.992, 6.564], [0.652, 9.461, 2.666], [4.137, 8.399, 4.47], [9.609, 5.988, 2.214], [1.233, 9.273, 10.007], [8.183, 8.679, 4.313]]}}, "run_times": ["melt and quench on the learned potential PET-MAD-S 1.6 (with VASP's single points, to correct its pressure), 6 runs (99 to 102 atoms): 7,285 to 7,891 s each on 4 vCPUs (AMD EPYC).", "r²SCAN+rVV10 relaxation in VASP, 6 runs (99 to 102 atoms): 333 to 674 s each on 16 vCPUs (AMD EPYC).", "r²SCAN response to a field in VASP, 4 runs (99 to 102 atoms): 1,675 to 2,453 s each on 16 vCPUs (AMD EPYC).", "r²SCAN+rVV10 force constants in VASP, 4 runs (99 to 102 atoms): 459 to 985 s each on 16 vCPUs (AMD EPYC, Intel Xeon).", "r²SCAN+rVV10 elastic constants in VASP, 6 runs (99 to 102 atoms): 785 to 1,317 s each on 16 vCPUs (AMD EPYC, Intel Xeon).", "HSE06 levels in VASP, 4 runs (99 to 102 atoms): 171 to 337 s each on 16 vCPUs (AMD EPYC, Intel Xeon).", "r²SCAN optical spectrum in VASP, 4 runs (99 to 102 atoms): 677 to 1,122 s each on 16 vCPUs (AMD EPYC, Intel Xeon)."]}